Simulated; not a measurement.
{"formula": "Cs2OsF6", "space_group": "I4/mmm", "property": "effective masses", "method": {"name": "r²SCAN without spin–orbit coupling or phonons, as the bare bands' conductivity masses, averaged over each edge's carriers at 300 K", "program": "The DFT code and BoltzTraP2 26.3.1"}, "notes": ["A carrier's mass is the harmonic mean over directions.", "The distance to the next band is the least at one k-point, among the states within 0.1 eV of the edge.", "The moments are held in their order, which a real crystal may have lost at 300 K. Another order, even of nearly the same energy, can halve or double a heavy mass.", "Values are capped at 50 mₑ. A heavier mass is only rough, and the interpolation's noise can make it far too light.", "The remaining notes are on the crystal's structure and ground state.", "With spin–orbit coupling a gap in r²SCAN is usually too narrow, so it needn't be nearer the real one than the gap without.", "The magnetic orders were compared without spin–orbit coupling, which is strong on Os, and can change which is lowest.", "r²SCAN can choose the wrong magnetic order, or give one to a crystal that really has none."], "caution": "Some of these results are doubtful; see the notes after them.", "values": {"electron_mass_mₑ": "over 50", "electron_masses_by_direction_mₑ": {"in the ab plane": "over 50", "along c": "over 50"}, "electron_density_of_states_mass_mₑ": 42, "effective_density_of_conduction_states_at_300_K_per_cm3": 6.7e+21, "distance_to_the_next_conduction_band_of_its_spin_eV": 0.0, "hole_mass_mₑ": 46, "hole_masses_by_direction_mₑ": {"in the ab plane": 31, "along c": "over 50"}, "hole_density_of_states_mass_mₑ": 17, "effective_density_of_valence_states_at_300_K_per_cm3": 1.7e+21, "distance_to_the_next_valence_band_of_its_spin_eV": 0.62}, "structure": {"cell": {"a": 6.538, "c": 8.697}, "sites": [["Cs", "4d", 0, 0.5, 0.25], ["Os", "2a", 0, 0, 0], ["F", "4e", 0, 0, 0.2197], ["F", "8h", 0.2136, 0.2136, 0]], "relaxed_in": "r²SCAN", "starting_structure": "a calculated one from the Alexandria database"}, "ground_state": {"method": "r²SCAN", "program": "dft", "energy_above_hull_meV_per_atom": 7, "magnetic_order": "antiferromagnetic", "kind_of_order_is_decided_in_this_method": false}, "notes_on_the_results": {"notes": ["Spin–orbit coupling, which is left out, takes much of r²SCAN's gap, so the real masses may be far from these, and even several times lighter.", "Electrons: 290 mₑ in the ab plane and 2300 along c, with a harmonic mean of 420. Their density-of-states mass, with all bands and valleys, is 41.6 mₑ. Two bands of one spin meet at the edge, to within 5 meV.", "Holes: 30.6 mₑ in the ab plane and 12000 along c, with a harmonic mean of 45.9. Their density-of-states mass, with all bands and valleys, is 16.5 mₑ. At the edge's own wavevector, the next band of its spin lies 0.62 eV lower. Among the states within 0.1 eV of the edge, that vertical distance is no smaller.", "The gap of these bands, 0.77 eV, is well under HSE06's, 2.35, so their edges may be other states than the real ones, or have other shapes.", "The magnetic cell is twice as large as the crystal's primitive cell. That folds the bands, so the next band can be the same one, brought from another wavevector.", "The remaining notes are on the crystal's structure and ground state.", "The crystal's relaxation began in space group Fm-3m with 9 atoms in the primitive cell, and didn't keep that symmetry.", "The crystal lies 7 meV per atom above another structure of this formula, one built by analogy with a form of Cs₂ReF₆, in space group P-3m1.", "The magnetic order is undecided, since the lowest states are too close to rank with confidence.", "Without a U, the gap in r²SCAN of a compound with moments on an open d shell can be several times too narrow.", "By the formula's charges, its Os has four 5d electrons, and in an octahedron spin–orbit coupling usually leaves such an ion with no moment (J = 0). So the real crystal may well have no moments on Os, and no order of them. In our tests K₂OsBr₆ and Ba₂YIrO₆ kept their moments even with the coupling, though both are really non-magnetic (Warzanowski et al., doi:10.1103/PhysRevB.108.125120, 2023; and Hammerath et al., arXiv:1707.06027, 2017)."], "on_the_method": {"known_error": "We have no test on magnets or on bands as narrow as its electrons' and holes', whose masses depend strongly on the functional, and whose real carriers often hop as small polarons."}}, "run_times": {"this_property": ["r²SCAN single point with band energies, 4 runs (18 atoms, 96 k-points, spin-polarised): from 16 s (bands at 24 k-points) to 67 s (bands at 320 k-points) on 16 vCPUs (Intel Xeon), summing to 2.6 min.", "r²SCAN single point with band energies (18 atoms, 96 k-points, bands at 1 k-point, spin-polarised): 38 s on 4 vCPUs (Intel Xeon).", "BoltzTraP2, band interpolation and Boltzmann transport (18 atoms, 6 bands, 24 irreducible k-points): 4 s on 4 vCPUs (AMD EPYC).", "Together these used 45 vCPU-minutes."]}}